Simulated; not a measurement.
{"formula": "TaW7", "space_group": "Im-3m", "property": "core-level binding energy in X-ray photoemission", "of": {"line": "Ta 4f7/2"}, "method": {"name": "HSE06 without the valence electrons' spin–orbit coupling, with a core electron lifted to the Fermi level on one atom in a supercell of 32 atoms, and the valence electrons relaxed (ΔSCF)", "program": "dft", "known_error": "In our tests without moments, this calculation in HSE06 put 15 measured lines of elements past Ti too low by 0.4 to 2.8 eV, so only differences between one element's crystals should be set against measurements."}, "notes": ["By the DFT code's own estimate, its PAW data for the atom with the hole could move these energies by up to 0.25 eV.", "The energies are the calculation's own, with no measured line to set their scale. In the supercell, the DFT code's search for a lower state of the electrons was off. Satellites, vibrations and surfaces are left out."], "values": {"binding_energy_from_the_fermi_level_eV": 22.03, "counted_from": "the Fermi level"}, "structure": {"cell": {"a": 6.361}, "sites": [["Ta", "2a", 0, 0, 0], ["W", "6b", 0, 0.5, 0.5], ["W", "8c", 0.25, 0.25, 0.25]], "relaxed_in": "r²SCAN", "starting_structure": "an ordered model of a disordered alloy, made by putting other elements into a structure from the Materials Project or the Crystallography Open Database and relaxing it with the learned potential PET-OMat"}, "ground_state": {"method": "r²SCAN", "program": "dft", "energy_above_hull_meV_per_atom": 2, "magnetic_order": "none"}, "notes_on_the_results": {"notes": ["The same calculation in plain r²SCAN gives 22.74 eV. Part of that difference is the core's own, and alike in all of the element's crystals.", "The energies include +0.12 eV, by which a finer search of the k-points moves their zero in the ground state's own functional."]}, "run_times": {"this_property": ["HSE06 single point (8 atoms, 256 k-points): 42 s on 16 vCPUs (AMD EPYC).", "HSE06 ΔSCF core-level binding energy from a ground state and a spin-polarised core-hole run (32 atoms, 4×4×4 k-mesh): 43 min on 16 vCPUs (AMD EPYC).", "r²SCAN single point (8 atoms, 256 k-points): 7 s on 4 vCPUs (AMD EPYC).", "r²SCAN ΔSCF core-level binding energy from a ground state and a spin-polarised core-hole run (32 atoms, 4×4×4 k-mesh): 31 s on 16 vCPUs (AMD EPYC).", "Together these used 12 vCPU-hours."]}}